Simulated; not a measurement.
{"formula": "C26H20B2Br2N4O4", "space_group": "P-1", "property": "spin–orbit splittings at the band edges", "method": {"name": "r²SCAN with spin–orbit coupling", "program": "dft", "known_error": "In our tests on 11 semiconductors with no atom heavier than tellurium, r²SCAN's split-off energies were typically 5% under the measured ones (in Carrier and Wei, arXiv:cond-mat/0403409), while its gaps are usually too narrow, and its spin splittings have had only one test against measurement (Sakano et al., arXiv:1205.3005)."}, "notes": ["The bands, and so the gap, were made self-consistent with spin–orbit coupling, with no atom moved.", "The crystal has an inversion, which with time reversal keeps every level twofold, so no band's spins are split.", "Coordinates of k are in the reciprocal axes of the conventional cell."], "caution": "The crystal's structure or ground state is in some doubt; see the notes after the results.", "structure": {"cell": {"a": 6.681, "b": 9.455, "c": 10.499, "alpha": 113.14, "beta": 92.11, "gamma": 98.19}, "sites": [["C", "2i", 0.0058, 0.1953, 0.12], ["C", "2i", 0.0512, 0.7324, 0.7473], ["C", "2i", 0.0788, 0.0282, 0.5572], ["C", "2i", 0.0874, 0.7728, 0.3207], ["C", "2i", 0.103, 0.6372, 0.201], ["C", "2i", 0.1367, 0.8418, 0.9929], ["C", "2i", 0.2446, 0.697, 0.7243], ["C", "2i", 0.2474, 0.831, 0.4353], ["C", "2i", 0.2689, 0.5662, 0.1932], ["C", "2i", 0.3331, 0.8072, 0.9756], ["C", "2i", 0.3833, 0.7347, 0.8395], ["C", "2i", 0.4167, 0.7531, 0.4233], ["C", "2i", 0.4273, 0.6255, 0.305], ["H", "2i", 0.0195, 0.4061, 0.8826], ["H", "2i", 0.0932, 0.8989, 0.097], ["H", "2i", 0.1571, 0.1685, 0.1037], ["H", "2i", 0.2829, 0.4634, 0.1014], ["H", "2i", 0.2859, 0.6419, 0.6195], ["H", "2i", 0.2534, 0.1952, 0.8283], ["H", "2i", 0.443, 0.0209, 0.6939], ["H", "2i", 0.4418, 0.4326, 0.7057], ["H", "2i", 0.4656, 0.2009, 0.4901], ["H", "2i", 0.4646, 0.2914, 0.1779], ["B", "2i", 0.4893, 0.8494, 0.1056], ["O", "2i", 0.3424, 0.221, 0.9137], ["O", "2i", 0.4474, 0.9521, 0.2311], ["N", "2i", 0.071, 0.1548, 0.6735], ["N", "2i", 0.2396, 0.9566, 0.5504], ["Br", "2i", 0.146, 0.3225, 0.4078]], "relaxed_in": "r²SCAN+rVV10", "starting_structure": "a measured one from the Crystallography Open Database"}, "values": {"r²SCAN_gap_without_the_coupling_eV": 1.27, "r²SCAN_gap_with_the_coupling_eV": 1.26, "valence_top_at": "zone-boundary point k = (0.5, 0, −0.5)", "conduction_bottom_at": "zone-boundary point k = (0.5, −0.5, 0)", "valence_spin_splitting_meV": 0, "valence_spin_splitting_coefficient_α_eV_Å": 0, "conduction_spin_splitting_meV": 0, "conduction_spin_splitting_coefficient_α_eV_Å": 0}, "ground_state": {"method": "r²SCAN+rVV10", "program": "dft", "energy_above_hull_meV_per_atom": 272, "magnetic_order": "none"}, "notes_on_the_results": {"notes": ["Without the coupling, neither edge is a threefold level that lies clear of the other bands, so no split-off energy is given.", "The remaining notes are on the crystal's structure and ground state.", "Its volume ends 8% smaller than in the measured structure from which it began. The calculation leaves out thermal and zero-point expansion.", "In our tests on crystals of molecules, so narrow a gap in r²SCAN+rVV10 was typically 25 to 40% narrower than HSE06's, which may itself be too narrow."]}, "run_times": {"this_property": ["r²SCAN single point, 2 runs (58 atoms): 9 s (24 k-points) and 18 s (72 k-points) on 16 vCPUs (AMD EPYC).", "r²SCAN single point with band energies, 2 runs (58 atoms, 24 k-points): 20 s (bands at 77 k-points) and 37 s (bands at 53 k-points) on 16 vCPUs.", "r²SCAN+SOC single point with band energies (58 atoms, 24 k-points, with a search for the band edges over many further k-points): 21 s on 16 vCPUs (AMD EPYC).", "Together these used 28 vCPU-minutes."]}}